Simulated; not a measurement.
{"formula": "C28H34N8O4Se2", "space_group": "P-1", "property": "orbital make-up of the electronic states", "method": {"name": "r²SCAN+rVV10, with Löwdin's projections of the states", "program": "our DFT code", "known_error": "In our tests on 61 crystals, our DFT code and VASP agreed within 0.05 eV on a centre and 1 point on a share nine times in ten, but another choice of orbitals often changes a share by 10 to 60% of itself, and typically moves a centre by 0.1 eV, or by 0.3 for an early metal's d and 0.7 for a metal's p."}, "notes": ["Our DFT code projects the states on free atoms' orbitals, made orthogonal by Löwdin's method, and our own script averages over energy, so counts and shares are approximate.", "A shell's centre is the mean energy of the middle 80% of its filled states, over all its element's atoms, and its marks are the means around their 10% and 90% points. Its count includes its share of the bonds, so a formally empty shell has one too.", "Energies are from the valence-band top, and states are counted down to −12 eV. A shell may have gaps between its marks, so its centre is a mean and needn't be a level. Weight in a distant band can pull a mark far out, and the centre too.", "The shares of the highest filled and the lowest empty state are means over any states that are degenerate with them. Those within 0.3 eV can differ, since a flatter band nearby can outweigh that state.", "The rest of the states lies in shells that aren't named, such as most elements' outer s, or in no orbital, as between the atoms.", "These states are calculated without spin–orbit coupling, which would split Se 4p.", "The remaining notes are on the crystal's structure and ground state.", "In a crystal of molecules, the gap in r²SCAN+rVV10 was typically 35 to 45% narrower than by G₀W₀ in our tests."], "caution": "Some of these results are doubtful; see the notes after them.", "structure": {"cell": {"a": 4.913, "b": 12.224, "c": 11.55, "alpha": 84.8, "beta": 77.91, "gamma": 85.82}, "sites": [["C", "2i", 0.0227, 0.1762, 0.1299], ["C", "2i", 0.0505, 0.7791, 0.9877], ["C", "2i", 0.1011, 0.3232, 0.9586], ["C", "2i", 0.1282, 0.9228, 0.8128], ["C", "2i", 0.1981, 0.6511, 0.3866], ["C", "2i", 0.2071, 0.0447, 0.6456], ["C", "2i", 0.272, 0.6218, 0.4992], ["C", "2i", 0.2975, 0.9754, 0.8668], ["C", "2i", 0.3926, 0.5696, 0.7387], ["C", "2i", 0.4506, 0.6833, 0.5385], ["C", "2i", 0.4354, 0.0693, 0.8103], ["C", "2i", 0.4586, 0.3412, 0.346], ["C", "2i", 0.4806, 0.4509, 0.1516], ["C", "2i", 0.5033, 0.7996, 0.3695], ["H", "2i", -0.0032, 0.1569, 0.9499], ["H", "2i", 0.0165, 0.7609, 0.8057], ["H", "2i", 0.0466, 0.3903, 0.0173], ["H", "2i", 0.0499, 0.3519, 0.8729], ["H", "2i", 0.1826, 0.5498, 0.551], ["H", "2i", 0.2471, 0.1542, 0.1179], ["H", "2i", 0.1699, 0.5933, 0.7635], ["H", "2i", 0.276, 0.7614, 0.9752], ["H", "2i", 0.2337, 0.3629, 0.3666], ["H", "2i", 0.2667, 0.4856, 0.1753], ["H", "2i", 0.3, 0.771, 0.2413], ["H", "2i", 0.3268, 0.3065, 0.9443], ["H", "2i", 0.3322, 0.949, 0.9549], ["H", "2i", 0.4035, 0.4935, 0.6946], ["H", "2i", 0.4021, 0.4919, 0.9145], ["H", "2i", 0.476, 0.3745, 0.1101], ["H", "2i", 0.4774, 0.2636, 0.3029], ["O", "2i", 0.0336, 0.6058, 0.3422], ["O", "2i", 0.4068, 0.881, 0.145], ["N", "2i", 0.0882, 0.958, 0.7021], ["N", "2i", 0.3354, 0.7418, 0.3233], ["N", "2i", 0.3774, 0.106, 0.6956], ["N", "2i", 0.4366, 0.2261, 0.5273], ["Se", "2i", 0.1385, 0.0822, 0.4896]], "relaxed_in": "r²SCAN+rVV10", "starting_structure": "a measured one from the Crystallography Open Database"}, "values": {"filled_shells": {"C 2p": {"electrons_per_atom": 2.6, "centre_eV": -5.19, "lower_mark_eV": -9.2, "upper_mark_eV": -2.2}, "H 1s": {"electrons_per_atom": 0.7, "centre_eV": -5.23, "lower_mark_eV": -10.0, "upper_mark_eV": -2.6}, "O 2p": {"electrons_per_atom": 4.6, "centre_eV": -3.53, "lower_mark_eV": -7.0, "upper_mark_eV": -1.0}, "N 2p": {"electrons_per_atom": 3.4, "centre_eV": -5.37, "lower_mark_eV": -10.4, "upper_mark_eV": -1.3}, "Se 4p": {"electrons_per_atom": 3.8, "centre_eV": -2.51, "lower_mark_eV": -5.7, "upper_mark_eV": -0.2}}, "shares_within_0.3_eV_of_the_valence_band_top_percent": {"Se 4p": 66, "C 2p": 14, "N 2p": 13, "O 2p": 5, "the rest": 1}, "shares_within_0.3_eV_of_the_conduction_band_bottom_percent": {"C 2p": 69, "N 2p": 14, "Se 4p": 6, "O 2p": 6, "H 1s": 3, "the rest": 3}, "shares_of_the_highest_filled_state_percent": {"Se 4p": 75, "C 2p": 13, "N 2p": 8, "O 2p": 3, "the rest": 1}, "shares_of_the_lowest_empty_state_percent": {"C 2p": 70, "N 2p": 16, "O 2p": 5, "Se 4p": 4, "H 1s": 2, "the rest": 3}}, "ground_state": {"method": "r²SCAN+rVV10", "program": "our DFT code", "energy_above_hull_meV_per_atom": 168, "magnetic_order": "none"}, "notes_on_the_results": {"notes": ["What a shell has below the lowest energy that is counted, as in the 2s bands of N, O and F, is left out, so its count can be short. That limit may run through a band here, so the marks and centres of H 1s and N 2p may depend on it."]}, "run_times": {"this_property": ["Our DFT code, r²SCAN+rVV10 single point with density of states (76 atoms, 54 k-points, 300-point k-mesh for the density of states): 6.8 min on 16 vCPUs (Intel Xeon)."]}}